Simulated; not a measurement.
{"formula": "BaMgAg2", "space_group": "R3m", "property": "Bader charges", "method": {"name": "r²SCAN, with Bader's analysis of the density", "program": "our DFT code", "known_error": "In our tests on over 100 crystals, our DFT code's and VASP's mean charges of an element differed by 0.01 e in the median, and by about 0.3 e at most, in perchlorates, where our DFT code's match a calculation with all the electrons."}, "notes": ["Sites are numbered by element in the order of the structure's list, and are given only where an element's atoms differ by 0.05 e or more.", "A Bader charge is not an oxidation state: in a salt it's usually smaller, and in an alloy it also counts how the atoms share the space.", "Our own script averages the atoms' charges, and gives any maximum of the density on a bond between two like atoms of a non-metal or metalloid to those atoms.", "Electrons between the atoms, as in an electride, count as an atom's unless the density has a maximum there."], "caution": "The crystal's structure or ground state is in some doubt; see the notes after the results.", "values": {"mean_charges_e": {"Ba": 1.16, "Mg": 1.05, "Ag": -1.11}, "charges_of_unlike_sites_e": {"Ag1": -1.21, "Ag2": -1.0}, "mean_basin_volumes_Å3": {"Ba": 34.0, "Mg": 14.7, "Ag": 33.9}}, "structure": {"cell": {"a": 4.787, "c": 17.604}, "sites": [["Ba", "3a", 0, 0, 0], ["Mg", "3a", 0, 0, 0.1936], ["Ag", "3a", 0, 0, 0.5063], ["Ag", "3a", 0, 0, 0.8052]], "relaxed_in": "r²SCAN", "starting_structure": "a calculated one from the Alexandria database"}, "ground_state": {"method": "r²SCAN", "program": "our DFT code", "energy_above_hull_meV_per_atom": 87, "magnetic_order": "none"}, "notes_on_the_results": {"notes": ["The remaining notes are on the crystal's structure and ground state.", "The crystal's relaxation began in space group Cm with 4 atoms in the primitive cell, and ended within 0.03 Å of the higher symmetry of space group R3m.", "Another structure of this formula, one from Alexandria in space group R-3m, lies 82 meV per atom below the crystal."]}, "run_times": {"this_property": ["Our DFT code, r²SCAN single point with Bader charges (4 atoms, 1,960 k-points): 24 s on 16 vCPUs (Intel Xeon)."]}}